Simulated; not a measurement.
{"formula": "Rb2LiCuCl4", "space_group": "Fddd", "property": "electric field gradients and quadrupole couplings", "method": {"name": "r²SCAN+rVV10", "program": "dft", "known_error": "In our tests on 74 crystals, 83 quadrupole couplings of various elements lay typically 10% from the measured ones, and within 25% four times in five, though small ones can be far off."}, "notes": ["The gradients are for atoms at rest. Vzz is the tensor's principal value of largest size. A coupling is the size of eQVzz/h, for the isotope's tabulated quadrupole moment Q (Stone, IAEA, INDC(NDS)-0833, 2021).", "The remaining notes are on the crystal's structure and ground state.", "r²SCAN binds monovalent Cu in halides too weakly against divalent Cu and the metal, by 0.3 to 0.5 eV for each Cu atom in our tests against measurement. So it makes the real CuCl, CuBr and CuI unstable, and halides with less Cu too stable.", "r²SCAN+rVV10 puts Cu's and Ag's filled d levels too high, so such a compound's gap is typically 1 to 2 eV too narrow, and can close."], "structure": {"origin_choice": 2, "cell": {"a": 5.473, "b": 13.167, "c": 22.973}, "sites": [["Rb", "16g", 0.125, 0.125, 0.4477], ["Li", "8a", 0.125, 0.125, 0.125], ["Cu", "8b", 0.125, 0.125, 0.625], ["Cl", "32h", 0.1197, 0.2697, 0.9301]], "relaxed_in": "r²SCAN+rVV10", "starting_structure": "a calculated one from the Alexandria database"}, "values": {"sites": {"Rb": {"Vzz_1e21_V_per_m2": -2.4, "asymmetry": 0.66, "isotope": "87Rb", "quadrupole_coupling_size_MHz": 7.74, "highest_NQR_line_MHz": 4.14}, "Li": {"Vzz_1e21_V_per_m2": -0.009, "asymmetry": 0.25, "isotope": "7Li", "quadrupole_coupling_size_MHz": 0.0086, "highest_NQR_line_MHz": 0.0043}, "Cu": {"Vzz_1e21_V_per_m2": -1.05, "asymmetry": 0.21, "Vzz_axis": "along b", "isotope": "63Cu", "quadrupole_coupling_size_MHz": 5.58, "highest_NQR_line_MHz": 2.81}, "Cl": {"Vzz_1e21_V_per_m2": 5.43, "asymmetry": 0.61, "isotope": "35Cl", "quadrupole_coupling_size_MHz": 10.7, "highest_NQR_line_MHz": 5.68}}}, "ground_state": {"method": "r²SCAN+rVV10", "program": "dft", "energy_above_hull_meV_per_atom": 26, "magnetic_order": "none"}, "notes_on_the_results": {"notes": ["By Löwdin's projections, Cu's d orbitals hold 9.90 electrons, and dxy + dx²−y² − (dxz + dyz)/2 − dz² is 0.00, with z along the axis of Vzz. These counts move charge from anions to cations, so they compare only between sites with like neighbours, and to about 0.03 electron. A positive imbalance makes Vzz more positive, but uneven p orbitals, which aren't counted, often outweigh it."]}, "run_times": {"this_property": ["r²SCAN+rVV10 single point with electric field gradients (16 atoms, 160 k-points): 15 s on 16 vCPUs (Intel Xeon).", "r²SCAN+rVV10 single point (16 atoms, 160 k-points): 18 s on 16 vCPUs (Intel Xeon).", "Together these used 8.8 vCPU-minutes."]}}